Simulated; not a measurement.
{"formula": "Ti2IrCu", "space_group": "P4/mmm", "property": "Bader charges", "method": {"name": "r²SCAN, with Bader's analysis of the density", "program": "our DFT code", "known_error": "In our tests on over 100 crystals, our DFT code's and VASP's mean charges of an element differed by 0.01 e in the median, and by about 0.3 e at most, in perchlorates, where our DFT code's match a calculation with all the electrons."}, "notes": ["A Bader charge is not an oxidation state: in a salt it's usually smaller, and in an alloy it also counts how the atoms share the space.", "Our own script averages the atoms' charges, and gives any maximum of the density on a bond between two like atoms of a non-metal or metalloid to those atoms.", "Electrons between the atoms, as in an electride, count as an atom's unless the density has a maximum there.", "The values leave out spin–orbit coupling."], "caution": "The crystal's structure or ground state is in some doubt; see the notes after the results.", "values": {"mean_charges_e": {"Ti": 1.43, "Ir": -2.03, "Cu": -0.84}, "mean_basin_volumes_Å3": {"Ti": 9.8, "Ir": 23.1, "Cu": 15.7}}, "structure": {"cell": {"a": 4.435, "c": 2.968}, "sites": [["Ti", "2e", 0, 0.5, 0.5], ["Ir", "1a", 0, 0, 0], ["Cu", "1c", 0.5, 0.5, 0]], "relaxed_in": "r²SCAN", "starting_structure": "a calculated one from the Alexandria database"}, "ground_state": {"method": "r²SCAN", "program": "our DFT code", "energy_above_hull_meV_per_atom": 29, "magnetic_order": "none"}, "notes_on_the_results": {"notes": ["The remaining notes are on the crystal's structure and ground state.", "The crystal's relaxation moved far from the starting structure."]}, "run_times": {"this_property": ["Our DFT code, r²SCAN single point with Bader charges (4 atoms, 3,564 k-points): 40 s on 4 vCPUs (Intel Xeon)."]}}